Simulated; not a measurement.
{"formula": "K2S2O5", "space_group": "P2_1/m", "property": "spin–orbit splittings at the band edges", "method": {"name": "r²SCAN with spin–orbit coupling", "program": "dft", "known_error": "In our tests on 11 semiconductors with no atom heavier than tellurium, r²SCAN's split-off energies were typically 5% under the measured ones (in Carrier and Wei, arXiv:cond-mat/0403409), while its gaps are usually too narrow, and its spin splittings have had only one test against measurement (Sakano et al., arXiv:1205.3005)."}, "notes": ["The bands, and so the gap, were made self-consistent with spin–orbit coupling, with no atom moved.", "The crystal has an inversion, which with time reversal keeps every level twofold, so no band's spins are split.", "Coordinates of k are in the reciprocal axes of the conventional cell.", "The remaining notes are on the crystal's structure and ground state.", "The gap in r²SCAN is typically 20 to 30% too narrow, by our tests."], "caution": "The crystal's structure or ground state is in some doubt; see the notes after the results.", "structure": {"cell": {"a": 6.989, "b": 6.154, "c": 7.522, "beta": 102.31}, "sites": [["K", "2e", 0.143, 0.25, 0.1706], ["K", "2e", 0.7144, 0.25, 0.4305], ["S", "2e", 0.1986, 0.25, 0.7384], ["S", "2e", 0.5292, 0.25, 0.8245], ["O", "2e", 0.1471, 0.25, 0.538], ["O", "4f", 0.1334, 0.0512, 0.8176], ["O", "4f", 0.4264, 0.5505, 0.2736]], "relaxed_in": "r²SCAN", "starting_structure": "a measured one from the Crystallography Open Database"}, "values": {"r²SCAN_gap_without_the_coupling_eV": 3.78, "r²SCAN_gap_with_the_coupling_eV": 3.78, "valence_top_at": "zone-boundary point k = (0.5, 0, 0)", "conduction_bottom_at": "Γ", "valence_spin_splitting_meV": 0, "valence_spin_splitting_coefficient_α_eV_Å": 0, "conduction_spin_splitting_meV": 0, "conduction_spin_splitting_coefficient_α_eV_Å": 0}, "ground_state": {"method": "r²SCAN", "program": "dft", "energy_above_hull_meV_per_atom": 104, "magnetic_order": "none"}, "notes_on_the_results": {"notes": ["Without the coupling, neither edge is a threefold level that lies clear of the other bands, so no split-off energy is given.", "The remaining notes are on the crystal's structure and ground state.", "Learned potentials relaxed some other structures of this formula and put them higher, and DFT didn't calculate them, so one may still be lower."]}, "run_times": {"this_property": ["r²SCAN+SOC single point with band energies (18 atoms, 36 k-points, with a search for the band edges over many further k-points): 15 s on 16 vCPUs (AMD EPYC)."]}}